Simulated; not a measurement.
{"formula": "CoNi4Zn5", "space_group": "P4/mmm", "property": "orbital make-up of the electronic states", "method": {"name": "r²SCAN, with Löwdin's projections of the states", "program": "our DFT code", "known_error": "In our tests on 61 crystals, our DFT code and VASP agreed within 0.05 eV on a centre and 1 point on a share nine times in ten, but another choice of orbitals often changes a share by 10 to 60% of itself, and typically moves a centre by 0.1 eV, or by 0.3 for an early metal's d and 0.7 for a metal's p."}, "notes": ["Our DFT code projects the states on free atoms' orbitals, made orthogonal by Löwdin's method, and our own script averages over energy, so counts and shares are approximate.", "A shell's centre is the mean energy of the middle 80% of its filled states, over all its element's atoms, and its marks are the means around their 10% and 90% points. Its count includes its share of the bonds, so a formally empty shell has one too.", "In our tests against measurement (in arXiv:1505.05245 and arXiv:2007.11150), r²SCAN put the d states of Zn and Cd 1.6 to 3.2 eV too high.", "Energies are from the Fermi level, and states are counted down to −12 eV, or −17 for Zn 3d. A shell may have gaps between its marks, so its centre is a mean and needn't be a level. Weight in a distant band can pull a mark far out, and the centre too.", "Densities of states are of both spins, and are converged to about 5%, except beside narrow peaks and in dips. Those at the Fermi level are averaged over about 0.1 eV, so beside a steep edge they take in its tail.", "The rest of the states lies in shells that aren't named, such as most elements' outer s, or in no orbital, as between the atoms. Most metals' empty p shells aren't projected on, so their neighbours' counts and shares take in part of that weight.", "The remaining notes are on the crystal's structure and ground state.", "r²SCAN puts the magnetic metals Cr, Fe and Co too low in energy beside many of their compounds, so one that has been made can seem unstable, most of all where that element is among its competing phases.", "r²SCAN can give a metal moments that are too large, or that the real one lacks, and can choose the wrong order."], "caution": "The crystal's structure or ground state is in some doubt; see the notes after the results.", "structure": {"cell": {"a": 2.681, "c": 16.253}, "sites": [["Co", "1a", 0, 0, 0], ["Ni", "2g", 0, 0, 0.2033], ["Ni", "2g", 0, 0, 0.401], ["Zn", "1d", 0.5, 0.5, 0.5], ["Zn", "2h", 0.5, 0.5, 0.1051], ["Zn", "2h", 0.5, 0.5, 0.3024]], "relaxed_in": "r²SCAN", "starting_structure": "a calculated one from the Alexandria database"}, "values": {"filled_shells": {"Co 3d": {"electrons_per_atom": 7.9, "centre_eV": -2.39, "lower_mark_eV": -4.2, "upper_mark_eV": -0.8}, "Ni 3d": {"electrons_per_atom": 9.1, "centre_eV": -1.77, "lower_mark_eV": -3.4, "upper_mark_eV": -0.9}, "Zn 3d": {"electrons_per_atom": 10.0, "centre_eV": -7.47, "lower_mark_eV": -8.0, "upper_mark_eV": -6.8}}, "states_at_the_fermi_level_per_eV_per_atom": 0.31, "mean_states_per_eV_per_atom_in_ranges_from_the_fermi_level": {"−1.5 to 0 eV": 1.32, "−0.3 to 0 eV": 0.36, "0 to 0.3 eV": 0.31, "0 to 1.5 eV": 0.39}, "shares_at_the_fermi_level_percent": {"Ni 3d": 43, "Co 3d": 16, "Zn 3d": 2, "the rest": 39}, "states_at_the_fermi_level_per_eV_per_atom_of_its_element": {"Co 3d": 0.51, "Ni 3d": 0.33, "Zn 3d": 0.01}}, "ground_state": {"method": "r²SCAN", "program": "our DFT code", "energy_above_hull_meV_per_atom": 20, "magnetic_order": "ferromagnetic", "kind_of_order_is_decided_in_this_method": false}, "notes_on_the_results": {"notes": ["Within 1.5 eV of the Fermi level the density of states, per eV and atom and averaged over about 0.1 eV, is highest (3.05) at −1.15 eV. It stays above half of that from −1.58 to −0.93 eV, which reaches beyond those 1.5 eV. Within 1.5 eV of the Fermi level it is lowest (0.31) at +1.35 eV.", "The remaining notes are on the crystal's structure and ground state.", "The crystal's relaxation moved far from the starting structure.", "The magnetic order is undecided, since the lowest states are too close to rank with confidence."]}, "run_times": {"this_property": ["Our DFT code, r²SCAN single point with density of states (10 atoms, 507 k-points, 2,304-point k-mesh for the density of states, spin-polarised): 3.2 min on 16 vCPUs (Intel Xeon)."]}}